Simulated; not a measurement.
{"formula": "Sc2Ru5ZnSi2", "space_group": "P4/mbm", "property": "relaxed structure and formation energy", "method": {"name": "r²SCAN", "program": "dft", "known_error": "On alloys and other crystals with few anions or none in our tests, it missed measured formation enthalpies by 0.05 eV per atom and volumes by 1.5% on average. Its competing phases and elements may have used any of our builds. Put on one zero, their energies agreed within 0.13 meV per atom in nine of ten, but about one magnetic run in fifty ended in another state."}, "notes": ["A learned potential took the relaxation's first steps, and DFT finished it. No distortion of lower symmetry was looked for, except any that an order of spins or orbitals brings, so the crystal may be unstable against one.", "The hull is built from a list of measured and predicted phases of these elements, in the same method. Most of those were relaxed by a learned potential and then loosely by DFT, which in a few left the potential's cell as it was.", "In our tests the cohesive energies of 22 transition metals missed by 0.4 eV per atom on average, and a compound carries its elements' errors in proportion.", "The states at the Fermi level are averaged over about 0.1 eV.", "A label such as Ru1 counts that element's sites, in the structure's order.", "Our list of phases has no other structure of this formula, so none was compared.", "The calculation leaves out spin–orbit coupling, which is strong on Ru, and can change or remove the moments, and with them the order and any gap."], "caution": "Some of these results are doubtful; see the notes after them.", "structure": {"cell": {"a": 9.578, "c": 3.219}, "sites": [["Sc", "4g", 0.1702, 0.6702, 0], ["Ru", "2c", 0, 0.5, 0.5], ["Ru", "8j", 0.0681, 0.2029, 0.5], ["Zn", "2a", 0, 0, 0], ["Si", "4g", 0.3689, 0.8689, 0]], "relaxed_in": "r²SCAN", "before_relaxation": {"source": "a calculated one from the Alexandria database", "space_group": "P4/mbm", "cell": {"a": 9.678, "c": 3.225}, "sites": [["Sc", "4g", 0.1706, 0.6706, 0], ["Ru", "2c", 0, 0.5, 0.5], ["Ru", "8j", 0.0697, 0.2034, 0.5], ["Zn", "2a", 0, 0, 0], ["Si", "4g", 0.3691, 0.8691, 0]]}}, "values": {"formation_energy_eV_per_atom": -0.605, "energy_above_hull_meV_per_atom": 28, "cohesive_energy_eV_per_atom": 5.64, "band_gap_eV": 0.0, "states_at_fermi_level_per_eV_per_atom": 0.57, "unenhanced_sommerfeld_coefficient_mJ_per_K2_per_mol_of_atoms": 1.34, "density_g_per_cm3": 8.06, "volume_Å3_per_atom": 14.76, "magnetic_order": "ferromagnetic", "kind_of_order_is_decided_in_this_method": false, "net_moment_μB_per_formula_unit": 1.34, "dimensions_of_bonding": 3, "is_polar": false, "nearest_neighbours_Å": {"Ru–Si": 2.34, "Ru–Zn": 2.61, "Sc–Si": 2.69}, "neighbours": {"Sc": "3 Si (1 at 2.69 and 2 at 2.91 Å), 10 Ru (2 at 2.81, 4 at 3.00 and 4 at 3.05 Å) and 2 Sc at 3.22 Å", "Ru1": "4 Si at 2.40 Å, 4 Sc at 2.81 Å and 4 Ru at 2.92 Å", "Ru2": "2 Si at 2.34 Å (87° apart), 2 Zn at 2.61 Å, 6 Ru at 2.90 to 3.22 Å and 4 Sc (2 at 3.00 and 2 at 3.05 Å)", "Zn": "8 Ru at 2.61 Å [cube]", "Si": "6 Ru (4 at 2.34 and 2 at 2.40 Å) and 3 Sc (1 at 2.69 and 2 at 2.91 Å)"}, "shortest_distances_of_other_pairs_Å": {"Zn–Zn": 3.22, "Si–Si": 3.22, "Sc–Zn": 3.55, "Zn–Si": 3.75}, "lowest_mixture_of_other_formulas": [{"formula": "Sc2Ru5Si3", "space_group": "P4/mbm", "share_of_atoms": 0.667, "formation_energy_eV_per_atom": -0.788, "structure_is_by_analogy": true}, {"formula": "ScRuZn2", "space_group": "I4/mmm", "share_of_atoms": 0.2, "formation_energy_eV_per_atom": -0.438, "structure_is_from": "Alexandria"}, {"formula": "Ru", "share_of_atoms": 0.083}, {"formula": "ScRu2", "space_group": "P6_3/mmc", "share_of_atoms": 0.05, "formation_energy_eV_per_atom": -0.404, "structure_is_from": "the Materials Project"}], "energy_above_that_mixture_meV_per_atom": 28}, "notes_on_the_results": {"notes": ["Another state ties with parallel spins, which are shown by convention.", "The formation energy is relative to hcp Sc (ferromagnetic in r²SCAN, unlike the real metal; the moments lower that metal by about 40 meV per Sc atom), hcp Ru, hcp Zn and diamond Si.", "The magnetic order is undecided, since the lowest states are too close to rank with confidence. DFT often gives a metal weak moments that the real one lacks, so this one's may not be real."]}, "run_times": {"relaxation_and_ground_state": ["The learned potential PET-MAD, first guess at the structure, which DFT may not use (20 atoms): 22 s on 4 vCPUs (AMD EPYC).", "r²SCAN single point, 4 runs (20 atoms): from 18 s (108 k-points, light settings) to 68 s (32 k-points, spin-polarised) on 4 vCPUs (Intel Xeon), summing to 2.8 min.", "r²SCAN single point, 37 runs: from 14 s (20 atoms, 108 k-points, spin-polarised, light settings) to 2.1 min (40 atoms, 54 k-points, spin-polarised, light settings) on 16 vCPUs, summing to 22 min.", "r²SCAN relaxation, 4 runs: from 25 s (20 atoms, 126 k-points, 6 steps) to 1.8 min (40 atoms, 144 k-points, spin-polarised, 4 steps) on 16 vCPUs (Intel Xeon), summing to 3.4 min.", "r²SCAN single point, 2 runs (40 atoms, 81 k-points, spin-polarised, light settings): 4.4 to 6.2 min each on 16 vCPUs (Intel Xeon).", "r²SCAN single point with band energies (20 atoms, 288 k-points, bands at 108 k-points, spin-polarised): 73 s on 16 vCPUs (Intel Xeon).", "Together these used 10 vCPU-hours."]}}